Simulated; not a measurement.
{"series": "on several surfaces: first AlMe₃ monomer binds at X–H and loses Me as CH₄; and in this step an H atom takes the grafted group's Me, as CH₄", "what_changes": "the surface", "about": "These values are gathered from the members' own records, and the series may have further members that aren't given here. A pair of members is compared in the methods that have both. The methods disagree on it if two put it in opposite orders, each by more than any stated margin, and it's otherwise too close to tell if one is within that margin. Signs are counted likewise. A percentage is null where the mean size is within the margin. Agreement between methods doesn't show that they're right.", "quantities": [{"quantity": "the barrier from the lowest earlier minimum on the surface to the saddle, in eV", "methods_and_checks": ["Plane-wave PAW DFT on slabs in the DFT code, with no zero-point terms. A learned potential proposed the structures, r²SCAN+rVV10 converged them, and any other method is a single point on those. This sort of step hasn't been checked against measurements. Where 17 of our saddles' energies from the gas were set against experiments, mostly for small molecules on silicon and metals, r²SCAN+rVV10 was off by 0.38 eV on average (70% of their mean size), and too low in 16. On the same structures the error was 0.30 eV (55%) in rev-vdW-DF2, 0.28 eV (51%) in RPBE. RPBE has no dispersion term, so can put a state that dispersion binds, as it does a large adsorbed molecule, far too high. The methods' agreement is therefore also counted without it."], "members": [{"member": "AlN(10-10), with one NH₂ on each top Al and one H on each top N", "r²SCAN+rVV10": 0.91, "HSE06-D3(BJ)": 0.89, "rev-vdW-DF2": 0.8, "RPBE": 0.63, "ωB97M-V": 1.01}, {"member": "α-cristobalite SiO₂(101) with 4.9 single silanols per nm²", "r²SCAN+rVV10": 0.65, "HSE06-D3(BJ)": 0.75, "rev-vdW-DF2": 0.52, "RPBE": 0.61, "ωB97M-V": 0.89}], "agreement": {"margin": 0.03, "all methods but RPBE": {"on_each_member's_sign": {"agree": 2, "disagree": 0}, "on_each_pair's_order": {"agree": 1, "disagree": 0}}, "all methods": {"on_each_member's_sign": {"agree": 2, "disagree": 0}, "on_each_pair's_order": {"agree": 0, "disagree": 0, "too_close_to_tell": 1}}, "HSE06-D3(BJ) against r²SCAN+rVV10": {"on_each_member's_sign": {"agree": 2, "disagree": 0}, "on_each_pair's_order": {"agree": 1, "disagree": 0}, "mean_difference": 0.04, "mean_absolute_difference_as_percent_of_the_mean_size": 7.7, "mean_absolute_difference_in_changes_between_members_as_percent_of_their_mean_size": 46.2}, "rev-vdW-DF2 against r²SCAN+rVV10": {"on_each_member's_sign": {"agree": 2, "disagree": 0}, "on_each_pair's_order": {"agree": 1, "disagree": 0}, "mean_difference": -0.12, "mean_absolute_difference_as_percent_of_the_mean_size": 15.4, "mean_absolute_difference_in_changes_between_members_as_percent_of_their_mean_size": 7.7}, "ωB97M-V against r²SCAN+rVV10": {"on_each_member's_sign": {"agree": 2, "disagree": 0}, "on_each_pair's_order": {"agree": 1, "disagree": 0}, "mean_difference": 0.17, "mean_absolute_difference_as_percent_of_the_mean_size": 21.8, "mean_absolute_difference_in_changes_between_members_as_percent_of_their_mean_size": 53.8}, "RPBE against r²SCAN+rVV10": {"on_each_member's_sign": {"agree": 2, "disagree": 0}, "on_each_pair's_order": {"agree": 0, "disagree": 0, "too_close_to_tell": 1}, "mean_difference": -0.16, "mean_absolute_difference_as_percent_of_the_mean_size": 20.5, "mean_absolute_difference_in_changes_between_members_as_percent_of_their_mean_size": 92.3}}}, {"quantity": "the largest rise on the whole way from the reactants to the products, any desorption included, in eV", "methods_and_checks": ["Plane-wave PAW DFT on slabs in the DFT code, with no zero-point terms. A learned potential proposed the structures, r²SCAN+rVV10 converged them, and any other method is a single point on those. This sort of step hasn't been checked against measurements. Where 17 of our saddles' energies from the gas were set against experiments, mostly for small molecules on silicon and metals, r²SCAN+rVV10 was off by 0.38 eV on average (70% of their mean size), and too low in 16. On the same structures the error was 0.30 eV (55%) in rev-vdW-DF2, 0.28 eV (51%) in RPBE. RPBE has no dispersion term, so can put a state that dispersion binds, as it does a large adsorbed molecule, far too high. The methods' agreement is therefore also counted without it."], "members": [{"member": "AlN(10-10), with one NH₂ on each top Al and one H on each top N", "r²SCAN+rVV10": 0.91, "HSE06-D3(BJ)": 0.89, "rev-vdW-DF2": 0.8, "RPBE": 0.63, "ωB97M-V": 1.01}, {"member": "α-cristobalite SiO₂(101) with 4.9 single silanols per nm²", "r²SCAN+rVV10": 0.65, "HSE06-D3(BJ)": 0.75, "rev-vdW-DF2": 0.52, "RPBE": 0.68, "ωB97M-V": 0.95}], "agreement": {"margin": 0.03, "all methods but RPBE": {"on_each_member's_sign": {"agree": 2, "disagree": 0}, "on_each_pair's_order": {"agree": 1, "disagree": 0}}, "all methods": {"on_each_member's_sign": {"agree": 2, "disagree": 0}, "on_each_pair's_order": {"agree": 0, "disagree": 1}}, "HSE06-D3(BJ) against r²SCAN+rVV10": {"on_each_member's_sign": {"agree": 2, "disagree": 0}, "on_each_pair's_order": {"agree": 1, "disagree": 0}, "mean_difference": 0.04, "mean_absolute_difference_as_percent_of_the_mean_size": 7.7, "mean_absolute_difference_in_changes_between_members_as_percent_of_their_mean_size": 46.2}, "rev-vdW-DF2 against r²SCAN+rVV10": {"on_each_member's_sign": {"agree": 2, "disagree": 0}, "on_each_pair's_order": {"agree": 1, "disagree": 0}, "mean_difference": -0.12, "mean_absolute_difference_as_percent_of_the_mean_size": 15.4, "mean_absolute_difference_in_changes_between_members_as_percent_of_their_mean_size": 7.7}, "ωB97M-V against r²SCAN+rVV10": {"on_each_member's_sign": {"agree": 2, "disagree": 0}, "on_each_pair's_order": {"agree": 1, "disagree": 0}, "mean_difference": 0.2, "mean_absolute_difference_as_percent_of_the_mean_size": 25.6, "mean_absolute_difference_in_changes_between_members_as_percent_of_their_mean_size": 76.9}, "RPBE against r²SCAN+rVV10": {"on_each_member's_sign": {"agree": 2, "disagree": 0}, "on_each_pair's_order": {"agree": 0, "disagree": 1}, "mean_difference": -0.125, "mean_absolute_difference_as_percent_of_the_mean_size": 19.9, "mean_absolute_difference_in_changes_between_members_as_percent_of_their_mean_size": 119.2}}}, {"quantity": "the saddle's energy from the gas, in eV", "methods_and_checks": ["Plane-wave PAW DFT on slabs in the DFT code, with no zero-point terms. A learned potential proposed the structures, r²SCAN+rVV10 converged them, and any other method is a single point on those. This sort of step hasn't been checked against measurements. Where 17 of our saddles' energies from the gas were set against experiments, mostly for small molecules on silicon and metals, r²SCAN+rVV10 was off by 0.38 eV on average (70% of their mean size), and too low in 16. On the same structures the error was 0.30 eV (55%) in rev-vdW-DF2, 0.28 eV (51%) in RPBE. RPBE has no dispersion term, so can put a state that dispersion binds, as it does a large adsorbed molecule, far too high. The methods' agreement is therefore also counted without it."], "members": [{"member": "AlN(10-10), with one NH₂ on each top Al and one H on each top N", "r²SCAN+rVV10": 0.63, "HSE06-D3(BJ)": 0.76, "rev-vdW-DF2": 0.48, "RPBE": 0.61, "ωB97M-V": 0.97}, {"member": "α-cristobalite SiO₂(101) with 4.9 single silanols per nm²", "r²SCAN+rVV10": 0.56, "HSE06-D3(BJ)": 0.72, "rev-vdW-DF2": 0.41, "RPBE": 0.68, "ωB97M-V": 0.95}], "agreement": {"margin": 0.03, "all methods but RPBE": {"on_each_member's_sign": {"agree": 2, "disagree": 0}, "on_each_pair's_order": {"agree": 0, "disagree": 0, "too_close_to_tell": 1}}, "all methods": {"on_each_member's_sign": {"agree": 2, "disagree": 0}, "on_each_pair's_order": {"agree": 0, "disagree": 1}}, "HSE06-D3(BJ) against r²SCAN+rVV10": {"on_each_member's_sign": {"agree": 2, "disagree": 0}, "on_each_pair's_order": {"agree": 1, "disagree": 0}, "mean_difference": 0.145, "mean_absolute_difference_as_percent_of_the_mean_size": 24.4, "mean_absolute_difference_in_changes_between_members_as_percent_of_their_mean_size": 42.9}, "rev-vdW-DF2 against r²SCAN+rVV10": {"on_each_member's_sign": {"agree": 2, "disagree": 0}, "on_each_pair's_order": {"agree": 1, "disagree": 0}, "mean_difference": -0.15, "mean_absolute_difference_as_percent_of_the_mean_size": 25.2, "mean_absolute_difference_in_changes_between_members_as_percent_of_their_mean_size": 0.0}, "ωB97M-V against r²SCAN+rVV10": {"on_each_member's_sign": {"agree": 2, "disagree": 0}, "on_each_pair's_order": {"agree": 0, "disagree": 0, "too_close_to_tell": 1}, "mean_difference": 0.365, "mean_absolute_difference_as_percent_of_the_mean_size": 61.3, "mean_absolute_difference_in_changes_between_members_as_percent_of_their_mean_size": 71.4}, "RPBE against r²SCAN+rVV10": {"on_each_member's_sign": {"agree": 2, "disagree": 0}, "on_each_pair's_order": {"agree": 0, "disagree": 1}, "mean_difference": 0.05, "mean_absolute_difference_as_percent_of_the_mean_size": 11.8, "mean_absolute_difference_in_changes_between_members_as_percent_of_their_mean_size": 200.0}}}, {"quantity": "the adsorption energy, in eV", "methods_and_checks": ["Plane-wave PAW DFT on slabs in the DFT code, with no zero-point terms. A learned potential proposed the structures, r²SCAN+rVV10 converged them, and any other method is a single point on those. This sort of step hasn't been checked against measurements. Where 17 of our saddles' energies from the gas were set against experiments, mostly for small molecules on silicon and metals, r²SCAN+rVV10 was off by 0.38 eV on average (70% of their mean size), and too low in 16. On the same structures the error was 0.30 eV (55%) in rev-vdW-DF2, 0.28 eV (51%) in RPBE. RPBE has no dispersion term, so can put a state that dispersion binds, as it does a large adsorbed molecule, far too high. The methods' agreement is therefore also counted without it."], "members": [{"member": "AlN(10-10), with one NH₂ on each top Al and one H on each top N", "r²SCAN+rVV10": -0.28, "HSE06-D3(BJ)": -0.13, "rev-vdW-DF2": -0.33, "RPBE": -0.02, "ωB97M-V": -0.05}, {"member": "α-cristobalite SiO₂(101) with 4.9 single silanols per nm²", "r²SCAN+rVV10": -0.1, "HSE06-D3(BJ)": -0.02, "rev-vdW-DF2": -0.1, "RPBE": 0.06, "ωB97M-V": 0.05}], "agreement": {"margin": 0.03, "all methods but RPBE": {"on_each_member's_sign": {"agree": 1, "disagree": 1}, "on_each_pair's_order": {"agree": 1, "disagree": 0}}, "all methods": {"on_each_member's_sign": {"agree": 0, "disagree": 1, "too_close_to_tell": 1}, "on_each_pair's_order": {"agree": 1, "disagree": 0}}, "HSE06-D3(BJ) against r²SCAN+rVV10": {"on_each_member's_sign": {"agree": 1, "disagree": 0, "too_close_to_tell": 1}, "on_each_pair's_order": {"agree": 1, "disagree": 0}, "mean_difference": 0.115, "mean_absolute_difference_as_percent_of_the_mean_size": 60.5, "mean_absolute_difference_in_changes_between_members_as_percent_of_their_mean_size": 38.9}, "rev-vdW-DF2 against r²SCAN+rVV10": {"on_each_member's_sign": {"agree": 2, "disagree": 0}, "on_each_pair's_order": {"agree": 1, "disagree": 0}, "mean_difference": -0.025, "mean_absolute_difference_as_percent_of_the_mean_size": 13.2, "mean_absolute_difference_in_changes_between_members_as_percent_of_their_mean_size": 27.8}, "ωB97M-V against r²SCAN+rVV10": {"on_each_member's_sign": {"agree": 1, "disagree": 1}, "on_each_pair's_order": {"agree": 1, "disagree": 0}, "mean_difference": 0.19, "mean_absolute_difference_as_percent_of_the_mean_size": 100.0, "mean_absolute_difference_in_changes_between_members_as_percent_of_their_mean_size": 44.4}, "RPBE against r²SCAN+rVV10": {"on_each_member's_sign": {"agree": 0, "disagree": 1, "too_close_to_tell": 1}, "on_each_pair's_order": {"agree": 1, "disagree": 0}, "mean_difference": 0.21, "mean_absolute_difference_as_percent_of_the_mean_size": 110.5, "mean_absolute_difference_in_changes_between_members_as_percent_of_their_mean_size": 55.6}}}, {"quantity": "the reaction energy, in eV", "methods_and_checks": ["Plane-wave PAW DFT on slabs in the DFT code, with no zero-point terms. A learned potential proposed the structures, r²SCAN+rVV10 converged them, and any other method is a single point on those. This sort of step hasn't been checked against measurements. Where 17 of our saddles' energies from the gas were set against experiments, mostly for small molecules on silicon and metals, r²SCAN+rVV10 was off by 0.38 eV on average (70% of their mean size), and too low in 16. On the same structures the error was 0.30 eV (55%) in rev-vdW-DF2, 0.28 eV (51%) in RPBE. RPBE has no dispersion term, so can put a state that dispersion binds, as it does a large adsorbed molecule, far too high. The methods' agreement is therefore also counted without it."], "members": [{"member": "AlN(10-10), with one NH₂ on each top Al and one H on each top N", "r²SCAN+rVV10": -1.27, "HSE06-D3(BJ)": -1.18, "rev-vdW-DF2": -1.42, "RPBE": -1.74, "ωB97M-V": -0.96}, {"member": "α-cristobalite SiO₂(101) with 4.9 single silanols per nm²", "r²SCAN+rVV10": -0.96, "HSE06-D3(BJ)": -0.89, "rev-vdW-DF2": -1.12, "RPBE": -1.25, "ωB97M-V": -0.74}], "agreement": {"margin": 0.03, "all methods but RPBE": {"on_each_member's_sign": {"agree": 2, "disagree": 0}, "on_each_pair's_order": {"agree": 1, "disagree": 0}}, "all methods": {"on_each_member's_sign": {"agree": 2, "disagree": 0}, "on_each_pair's_order": {"agree": 1, "disagree": 0}}, "HSE06-D3(BJ) against r²SCAN+rVV10": {"on_each_member's_sign": {"agree": 2, "disagree": 0}, "on_each_pair's_order": {"agree": 1, "disagree": 0}, "mean_difference": 0.08, "mean_absolute_difference_as_percent_of_the_mean_size": 7.2, "mean_absolute_difference_in_changes_between_members_as_percent_of_their_mean_size": 6.5}, "rev-vdW-DF2 against r²SCAN+rVV10": {"on_each_member's_sign": {"agree": 2, "disagree": 0}, "on_each_pair's_order": {"agree": 1, "disagree": 0}, "mean_difference": -0.155, "mean_absolute_difference_as_percent_of_the_mean_size": 13.9, "mean_absolute_difference_in_changes_between_members_as_percent_of_their_mean_size": 3.2}, "ωB97M-V against r²SCAN+rVV10": {"on_each_member's_sign": {"agree": 2, "disagree": 0}, "on_each_pair's_order": {"agree": 1, "disagree": 0}, "mean_difference": 0.265, "mean_absolute_difference_as_percent_of_the_mean_size": 23.8, "mean_absolute_difference_in_changes_between_members_as_percent_of_their_mean_size": 29.0}, "RPBE against r²SCAN+rVV10": {"on_each_member's_sign": {"agree": 2, "disagree": 0}, "on_each_pair's_order": {"agree": 1, "disagree": 0}, "mean_difference": -0.38, "mean_absolute_difference_as_percent_of_the_mean_size": 34.1, "mean_absolute_difference_in_changes_between_members_as_percent_of_their_mean_size": 58.1}}}]}